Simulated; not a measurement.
{"formula": "EuGa", "space_group": "C2/m", "property": "surface energy and work function", "of": {"face": "(0 0 1)", "termination": "Eu, with Eu at 0.34 Å and 2 Ga at 0.71 Å beneath it as cut"}, "method": {"name": "r²SCAN on a slab", "program": "dft", "known_error": "In our r²SCAN tests on four faces of Fe and Ni, work functions were 0.25 to 1.0 eV too low, and Fe's mean surface energy matched measurement; other magnets' are untested."}, "notes": ["The slab was started in the crystal's magnetic order, and no other was tried at the face.", "The surface stress is rough: in our test on one face of a metal, it went from 0.8 to 1.9 N/m with the mesh and the thickness.", "The moments are sizes, for each element's outermost atoms, however deep those lie. Each is within a sphere whose radius is about 0.4 of its atom's shortest bond, so a change in that bond at the face changes the value by that alone.", "The cut breaks 21.4 Eu–Ga (3.13 to 3.82 Å) and 8.0 Eu–Eu (3.46 to 3.63 Å) bonds per nm², for the two new faces together.", "The slab is bare and stoichiometric. A learned potential (PET-OMat) chose its cut and starting positions, from which r²SCAN relaxed it. A reconstruction may have been missed, and no other thickness was tried.", "The remaining notes are on the crystal's structure and ground state.", "r²SCAN puts Eu's filled 4f levels too high, which narrows the gap of a compound of divalent Eu or closes it, and its volume can be 5% too small.", "r²SCAN can choose the wrong magnetic order in a metal."], "caution": "The crystal's structure or ground state is in some doubt; see the notes after the results.", "structure": {"cell": {"a": 10.698, "b": 6.975, "c": 5.624, "beta": 100.01}, "sites": [["Eu", "4i", 0.1192, 0, 0.2505], ["Eu", "4i", 0.3303, 0, 0.8107], ["Ga", "8j", 0.0946, 0.3078, 0.6818]], "relaxed_in": "r²SCAN", "starting_structure": "a measured one from the Crystallography Open Database", "slab": {"atoms": 32, "thickness_A": 11.1, "surface_cell": {"a": 6.98, "b": 10.7, "gamma": 90.0}}}, "values": {"surface_energy_J_per_m2": 0.72, "work_function_eV": 2.69, "tensile_surface_stress_averaged_over_directions_N_per_m": 0.5, "outer_atoms_move_out_from_slab_middle_A": {"Eu": -0.02}, "moment_within_spheres_of_topmost_atoms_μB": {"Eu": 6.93}, "their_moment_within_spheres_in_the_crystal_μB": {"Eu": 6.81}}, "ground_state": {"method": "r²SCAN", "program": "dft", "energy_above_hull_meV_per_atom": 0, "magnetic_order": "antiferromagnetic"}, "notes_on_the_results": {"notes": ["The remaining notes are on the crystal's structure and ground state.", "Its volume ends 6% smaller than in the measured structure from which it began, which is beyond the usual error.", "The crystal's relaxation began in space group P-1 with 8 atoms in the primitive cell, and ended within 0.03 Å of the higher symmetry of space group C2/m."]}, "run_times": {"this_property": ["The learned potential PET-OMat, first guess at the structure, which DFT may not use (16 atoms): 7 s on 4 vCPUs (AMD EPYC).", "The learned potential PET-OMat, screening and relaxations of candidate slabs, 3 runs (at most 96 atoms): from 25 s (1 face) to 4.6 min (12 faces) on 16 vCPUs (AMD EPYC), summing to 6.0 min.", "r²SCAN relaxation in a fixed cell, 3 runs (spin-polarised, cell with vacuum, 5 steps): from 57 s (16 atoms, 42 k-points) to 2.3 min (32 atoms, 24 k-points) on 16 vCPUs, summing to 4.6 min.", "r²SCAN single point, 6 runs (spin-polarised): from 64 s (16 atoms, 600 k-points) to 3.1 min (32 atoms, 48 k-points, cell with vacuum) on 16 vCPUs, summing to 13 min.", "Together these used 6.3 vCPU-hours.", "These runs were for 3 cuts of its faces together."]}}